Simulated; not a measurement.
{"formula": "BN", "crystal": "cubic BN", "space_group": "F-43m", "property": "how much a point defect lowers the lattice thermal conductivity", "of": {"defect": "Fe on B's site", "site": "4a (0, 0, 0)", "charge": 0, "unpaired_electrons": 5, "guest's_distance_from_that_site_in_r²SCAN_Å": 0.0, "masses_amu": {"Fe": 55.8, "B": 10.8}, "1e20_per_cm3_as_percent_of_the_atoms": 0.059}, "series": ["Defects on B's site in cubic BN, at a charge of 0, as scatterers of heat", "Fe on B's site in cubic BN, at each charge, as a scatterer of heat", "Fe on B's site in different crystals, at a charge of 0, as a scatterer of heat"], "method": {"programs": "VASP 6.6.1 for the forces, phono3py 4.13 for three-phonon scattering and the Boltzmann equation, FourPhonon 1.3 for four-phonon scattering, and our own scripts for the sum over the three lowest branches, isotope scattering (by Tamura's formula), relaxations, force constants and T-matrix", "steps": ["The defect's spin and starting structure were taken from a separate search of ours in VASP, among several structures. By that search's energies in r²SCAN, set against HSE06's band edges, this is its stable charge for Fermi levels from 2.25 to 3.57 eV above the valence-band top, in a gap of 5.79 eV.", "It was relaxed in r²SCAN in supercells of 64 and 216 sites, and from r²SCAN's structure in HSE06 and in PBEsol in 64, each at that method's own lattice constants, with its spin held. Since one k-point can distort a defect in the small supercell, r²SCAN relaxed it there with 4 symmetric ones, and the force that one alone then leaves was taken out of the other two methods' relaxations. Its distances and stretching constants are given for the large supercell in r²SCAN, and for the small one in the other two. ", "In each of those, force constants were calculated for the guest and its first neighbours, and for any far-moved or spin-bearing atoms and their neighbours, by moves of ±0.02 Å, with symmetry used for equivalent atoms. In r²SCAN's small supercell that was done for the nearest 17 atoms, out to about the second neighbours, and every method takes the outer ones' part from there. HSE06 and PBEsol take the change from the small supercell to the large one from r²SCAN. Further out, to about 7 Å, the change in the force constants comes from the defect's strain and the pure crystal's third-order constants.", "Each phonon's rate of scattering is the T-matrix's, which holds to all orders for one defect in an endless crystal (after Mingo and others, 2010). It's averaged over the defect's orientations, multiplied by the concentration, and added to the phonon's other rates. A rate that is given for a frequency is a weighted mean over the phonons within about 12% of it, each scaled to it as the fourth power (or within about 20% and as the square, for the pure crystal's). So near a sharp resonance it can be far from the rate at that very frequency. Mass and bonds interfere, so their separate parts don't add up to the whole. A resonance here is a frequency at which one scattering channel's phase shift rises through an odd multiple of π/2, where that channel scatters as strongly as it can. It may be sharp or very broad, and is counted only if the shift goes on by at least 0.1π before it falls back. The shifts are found with the crystal's spectrum smoothed over about 0.2% of its highest frequency, so a resonance that needs a sharper feature of that spectrum, such as a flat band's edge, isn't counted. In 200 tests on coarser grids of frequencies and wavevectors, 96% gave the same result within 3%. In the others the lowest resonance moved by up to 60%, or was found on only one grid.", "The pure crystal was relaxed in each method, at 0 K and with no thermal expansion. HSE06's was relaxed in r²SCAN with the hybrid's change in the forces and stress added, as found in a supercell of 64 atoms.", "Its harmonic force constants come from moving each atom by ±0.02 Å, in r²SCAN in a supercell of 216 atoms. HSE06's and PBEsol's are those, plus the method's own difference from r²SCAN in 64 atoms. Each supercell has one k-point, away from Γ, and a cutoff of 420 eV. The dipoles' long-range part has VASP's Born charges in PBEsol, and the electronic permittivity in r²SCAN from our DFT code. It's multiplied by 0.97 in HSE06 and 0.83 in PBEsol, as fitted to their distant force constants.", "Its third- and fourth-order constants were fitted to the forces in small, randomly shaken supercells, in r²SCAN and in PBEsol. HSE06 has no fit of its own. It takes r²SCAN's, with the third order multiplied by 1.06, the ratio of the two methods' cubic forces in one shaken supercell.", "The conductivity is the lattice's alone, with three-phonon, four-phonon and natural isotope scattering, and is a mean over directions unless one is named. Relaxation times were summed over a mesh of 29,791 wavevectors, except in the three lowest branches, which our own script summed over 6,000 distinct ones that crowd towards Γ. There the three- and four-phonon rates are interpolated, with the three-phonon ones near Γ calculated on meshes two and four times as fine. For longer waves than were calculated, both are taken to fall as the square of the frequency. What the full solution of the Boltzmann equation adds to the relaxation times' result was taken from a mesh of 9,261 wavevectors, and the tunnelling between branches was added."], "known_error": "This method missed our pass mark against measurements at 300 K. For 11 impurities that give few free carriers, r²SCAN's added thermal resistivity is typically off by a factor of 1.6, either way, where the mark was 1.5. The worst three are off by 2.5 to 3, and the conductivity itself typically by 22%. Of 21 pairs of their samples that differ clearly, 15 are in the right order. A twelfth impurity gave no result. The change in the force constants is cut off beyond the nearest atoms, in every method alike. Against r²SCAN's own forces for a frozen sound wave, on ten dopants, that put the bonds' part of the scattering off by about 10% in the middle of the acoustic band, and by a typical factor of 1.5 (2.7 at worst) at the lowest frequencies tested, either way. Against published calculations of 12 defects, r²SCAN's added resistivity is within 40% for nine. For three shallow dopants it's about two to four times smaller than theirs, which we haven't explained."}, "results": {"r²SCAN": {"mean_conductivity_at_300_K_W_per_m_K": {"pure": 788, "1e17 per cm³": 784, "1e18 per cm³": 757, "1e19 per cm³": 626, "1e20 per cm³": 327, "1e21 per cm³": 105}, "defects_per_cm3_that_lower_it_by": {"a tenth": 3.4e+18, "half": 6.2e+19}, "with_1e20_defects_per_cm3": {"fall_at_300_K_percent": 58, "added_thermal_resistivity_at_300_K_m_K_per_kW": 1.8, "conductivity_at_300_K_with_part_of_the_scattering_W_per_m_K": {"the change of mass alone": 357, "the change of the bonds alone": 420}, "other_conductivities_W_per_m_K": {"at 200 K": {"pure": 1530, "with_defects": 488}, "at 400 K": {"pure": 588, "with_defects": 291}, "at 600 K": {"pure": 414, "with_defects": 249}, "with boundaries that limit free paths to 20 nm, at 300 K": {"pure": 67.5, "with_defects": 55.8}, "with boundaries that limit free paths to 100 nm, at 300 K": {"pure": 216, "with_defects": 133}, "with boundaries that limit free paths to 1000 nm, at 300 K": {"pure": 535, "with_defects": 223}}, "below_which_half_of_the_heat_is_carried_by_relaxation_times_at_300_K": {"frequency_THz": {"pure": 11}, "free_path_nm": {"pure": 270}}, "mean_scattering_rates_of_phonons_at_300_K_per_ns": {"3 THz": {"by_the_defects": 0.6, "by_their_mass_alone": 0.34, "by_their_bonds_alone": 0.15, "in_the_pure_crystal": 5.4}, "4 THz": {"by_the_defects": 2.7, "by_their_mass_alone": 1.3, "by_their_bonds_alone": 0.51, "in_the_pure_crystal": 9.0}, "6 THz": {"by_the_defects": 70, "by_their_mass_alone": 12, "by_their_bonds_alone": 3.1, "in_the_pure_crystal": 19}, "8 THz": {"by_the_defects": 450, "by_their_mass_alone": 120, "by_their_bonds_alone": 14, "in_the_pure_crystal": 27}, "12 THz": {"by_the_defects": 84, "by_their_mass_alone": 160, "by_their_bonds_alone": 180, "in_the_pure_crystal": 39}, "16 THz": {"by_the_defects": 110, "by_their_mass_alone": 69, "by_their_bonds_alone": 130, "in_the_pure_crystal": 69}}}, "lowest_resonance": {"frequency_THz": 7.4}, "the_guest's_neighbours": [{"to": "4 N", "distance_Å": 1.81, "stretching_constant_eV_per_Å2": 22.1}], "B's_neighbours_in_the_pure_crystal": [{"to": "4 N", "distance_Å": 1.56, "stretching_constant_eV_per_Å2": 9.3}], "principal_stiffnesses_against_moving_that_atom_alone_eV_per_Å2": {"Fe": [34.9, 34.9, 34.9], "B in the pure crystal": [33.1, 33.1, 33.1]}}, "HSE06": {"mean_conductivity_at_300_K_W_per_m_K": {"pure": 879, "1e17 per cm³": 874, "1e18 per cm³": 840, "1e19 per cm³": 685, "1e20 per cm³": 353, "1e21 per cm³": 115}, "defects_per_cm3_that_lower_it_by": {"a tenth": 2.9e+18, "half": 5.7e+19}, "with_1e20_defects_per_cm3": {"fall_at_300_K_percent": 60, "added_thermal_resistivity_at_300_K_m_K_per_kW": 1.7, "conductivity_at_300_K_with_part_of_the_scattering_W_per_m_K": {"the change of mass alone": 387, "the change of the bonds alone": 454}, "other_conductivities_W_per_m_K": {"at 200 K": {"pure": 1720, "with_defects": 532}, "at 400 K": {"pure": 651, "with_defects": 314}, "at 600 K": {"pure": 460, "with_defects": 271}, "with boundaries that limit free paths to 20 nm, at 300 K": {"pure": 69.4, "with_defects": 57.5}, "with boundaries that limit free paths to 100 nm, at 300 K": {"pure": 226, "with_defects": 138}, "with boundaries that limit free paths to 1000 nm, at 300 K": {"pure": 579, "with_defects": 235}}, "below_which_half_of_the_heat_is_carried_by_relaxation_times_at_300_K": {"frequency_THz": {"pure": 11}, "free_path_nm": {"pure": 310}}, "mean_scattering_rates_of_phonons_at_300_K_per_ns": {"3 THz": {"by_the_defects": 0.6, "by_their_mass_alone": 0.33, "by_their_bonds_alone": 0.16, "in_the_pure_crystal": 4.7}, "4 THz": {"by_the_defects": 2.7, "by_their_mass_alone": 1.2, "by_their_bonds_alone": 0.54, "in_the_pure_crystal": 8.4}, "6 THz": {"by_the_defects": 75, "by_their_mass_alone": 11, "by_their_bonds_alone": 3.3, "in_the_pure_crystal": 16}, "8 THz": {"by_the_defects": 430, "by_their_mass_alone": 100, "by_their_bonds_alone": 15, "in_the_pure_crystal": 23}, "12 THz": {"by_the_defects": 85, "by_their_mass_alone": 170, "by_their_bonds_alone": 190, "in_the_pure_crystal": 35}, "16 THz": {"by_the_defects": 110, "by_their_mass_alone": 71, "by_their_bonds_alone": 130, "in_the_pure_crystal": 65}}}, "lowest_resonance": {"frequency_THz": 7.3}, "the_guest's_neighbours": [{"to": "4 N", "distance_Å": 1.8, "stretching_constant_eV_per_Å2": 23.9}], "B's_neighbours_in_the_pure_crystal": [{"to": "4 N", "distance_Å": 1.56, "stretching_constant_eV_per_Å2": 10.5}], "principal_stiffnesses_against_moving_that_atom_alone_eV_per_Å2": {"Fe": [36.1, 36.1, 36.2], "B in the pure crystal": [34.8, 34.8, 34.8]}}, "PBEsol": {"mean_conductivity_at_300_K_W_per_m_K": {"pure": 844, "1e17 per cm³": 840, "1e18 per cm³": 808, "1e19 per cm³": 663, "1e20 per cm³": 342, "1e21 per cm³": 111}, "defects_per_cm3_that_lower_it_by": {"a tenth": 3.1e+18, "half": 5.9e+19}, "with_1e20_defects_per_cm3": {"fall_at_300_K_percent": 59, "added_thermal_resistivity_at_300_K_m_K_per_kW": 1.7, "conductivity_at_300_K_with_part_of_the_scattering_W_per_m_K": {"the change of mass alone": 373, "the change of the bonds alone": 442}, "other_conductivities_W_per_m_K": {"at 200 K": {"pure": 1640, "with_defects": 515}, "at 400 K": {"pure": 626, "with_defects": 303}, "at 600 K": {"pure": 436, "with_defects": 257}, "with boundaries that limit free paths to 20 nm, at 300 K": {"pure": 69.5, "with_defects": 57.4}, "with boundaries that limit free paths to 100 nm, at 300 K": {"pure": 225, "with_defects": 137}, "with boundaries that limit free paths to 1000 nm, at 300 K": {"pure": 566, "with_defects": 231}}, "below_which_half_of_the_heat_is_carried_by_relaxation_times_at_300_K": {"frequency_THz": {"pure": 11}, "free_path_nm": {"pure": 290}}, "mean_scattering_rates_of_phonons_at_300_K_per_ns": {"3 THz": {"by_the_defects": 0.65, "by_their_mass_alone": 0.36, "by_their_bonds_alone": 0.16, "in_the_pure_crystal": 5.2}, "4 THz": {"by_the_defects": 3.0, "by_their_mass_alone": 1.4, "by_their_bonds_alone": 0.53, "in_the_pure_crystal": 9.2}, "6 THz": {"by_the_defects": 100, "by_their_mass_alone": 13, "by_their_bonds_alone": 3.3, "in_the_pure_crystal": 17}, "8 THz": {"by_the_defects": 310, "by_their_mass_alone": 130, "by_their_bonds_alone": 16, "in_the_pure_crystal": 23}, "12 THz": {"by_the_defects": 81, "by_their_mass_alone": 140, "by_their_bonds_alone": 190, "in_the_pure_crystal": 37}, "16 THz": {"by_the_defects": 110, "by_their_mass_alone": 71, "by_their_bonds_alone": 120, "in_the_pure_crystal": 69}}}, "lowest_resonance": {"frequency_THz": 7.1}, "the_guest's_neighbours": [{"to": "4 N", "distance_Å": 1.8, "stretching_constant_eV_per_Å2": 22.1}], "B's_neighbours_in_the_pure_crystal": [{"to": "4 N", "distance_Å": 1.56, "stretching_constant_eV_per_Å2": 10.0}], "principal_stiffnesses_against_moving_that_atom_alone_eV_per_Å2": {"Fe": [33.2, 33.2, 33.2], "B in the pure crystal": [33.0, 33.0, 33.0]}}}, "agreement": "At 300 K, 1e20 of these defects per cm³ lower the mean conductivity by 58% in r²SCAN, 60% in HSE06 and 59% in PBEsol. So the methods agree closely on the added resistivity, whose largest value is 1.06 times the smallest. Beside that of the B that it replaces, the guest's mean stiffness is 6% higher in r²SCAN, 4% higher in HSE06 and 1% higher in PBEsol. In every method the changes of mass and of the bonds scatter about equally. The lowest resonance is at 7.4 THz in r²SCAN, 7.3 THz in HSE06 and 7.1 THz in PBEsol.", "structure": {"host": {"cell_in_Å": {"r²SCAN": {"a": 3.613}, "HSE06": {"a": 3.597}, "PBEsol": {"a": 3.607}}, "sites_in_r²SCAN": [["B", "4a", 0.0, 0.0, 0.0], ["N", "4c", 0.25, 0.25, 0.25]], "starting_structure": "a measured one from the Crystallography Open Database"}, "the_guest's_place_in_r²SCAN_as_fractions_of_the_cell": [0.0, 0.0, 0.0], "nearby_atoms_in_r²SCAN_in_Å_from_the_guest_with_x_along_a_and_y_in_the_plane_of_a_and_b": [["Fe", 0.0, 0.0, 0.0], ["N", 1.05, 1.05, 1.05], ["N", -1.05, -1.05, 1.05], ["N", -1.05, 1.05, -1.05], ["N", 1.05, -1.05, -1.05], ["B", 1.84, 1.84, 0.02], ["B", -1.84, -1.84, 0.02], ["B", -1.84, 0.02, -1.84], ["B", -0.02, 1.84, -1.84], ["B", 1.84, 0.02, 1.84], ["B", -0.02, -1.84, 1.84], ["B", 1.84, -1.84, -0.02], ["B", 0.02, -1.84, -1.84], ["B", 1.84, -0.02, -1.84], ["B", -1.84, 1.84, -0.02], ["B", -1.84, -0.02, 1.84], ["B", 0.02, 1.84, 1.84]]}, "notes": {"on all the methods": ["These values are for this defect alone, spread at random, with no clusters or precipitates. The higher concentrations may be far more than the crystal can dissolve.", "Scattering by the defect's spin, or by its hopping between equivalent distortions, is left out.", "Spin–orbit coupling is left out.", "In r²SCAN, the added resistivity at 1e20 per cm³ changes by 1.7% without the finest mesh of wavevectors, by relaxation times, and by 1.2% if the second neighbours' own force constants come from the strain alone.", "The pure crystal's own force constants and scattering rates were calculated once beforehand, in 86 core-hours, which the runs below leave out."], "on HSE06": ["Left free, it lost some of the symmetry of r²SCAN's structure in the small supercell, but gained under 1 meV by that. The single k-point lacks that symmetry too and is the likely cause, so it was relaxed again with the symmetry held, and that is the structure used. "]}, "run_times": ["r²SCAN relaxation in VASP, 2 runs (64 to 216 atoms): 384 to 1,059 s each on 32 vCPUs (AMD EPYC).", "r²SCAN relaxation in VASP (64 atoms): 61 s on 16 vCPUs (AMD EPYC).", "r²SCAN force constants in VASP (64 atoms): 457 s on 16 vCPUs (Intel Xeon).", "the change in the force constants, and the supercell's stability, 4 runs: 1 to 2 s each on 4 vCPUs (AMD EPYC).", "r²SCAN force constants in VASP, 2 runs (216 atoms): 1,699 to 2,009 s each on 32 vCPUs (AMD EPYC, Intel Xeon).", "the T-matrix, and the Boltzmann equation in phono3py, 3 runs: 451 to 483 s each on 16 vCPUs (AMD EPYC).", "the scattering's phase shifts, for any resonances, 3 runs: 76 to 113 s each on 16 vCPUs (AMD EPYC).", "HSE06 relaxation in VASP, 2 runs (64 atoms): 286 to 327 s each on 16 vCPUs (AMD EPYC).", "HSE06 single point, with the orbitals' phases, in VASP (64 atoms): 142 s on 16 vCPUs (Intel Xeon).", "HSE06 force constants in VASP (64 atoms): 1,497 s on 16 vCPUs (AMD EPYC).", "PBEsol relaxation in VASP (64 atoms): 72 s on 16 vCPUs (AMD EPYC).", "PBEsol force constants in VASP (64 atoms): 192 s on 16 vCPUs (AMD EPYC)."]}